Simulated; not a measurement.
{"subject": "A step of wet etching: the Si–Si bond of SiF₃–Si(SiH₃)₃, attacked in water by water, with 3 further water molecules", "context": "The cluster is a free molecule that stands for one site of silicon, with no lattice to hold it. The etchant is met in rinses and every aqueous bath. Clusters and etchants are crossed systematically, so this needn't be a workable etch, and one step's rate isn't a film's etch rate.", "cluster_smiles": "F[Si:1](F)(F)[Si:2]([SiH3])([SiH3])[SiH3]", "etchant_smiles": "[OH2:3]", "numbered_atoms": "1 is the centre, 2 leaves it, and 3 or an atom like it attacks. Protons on N, O, S and halogens are free to move, so the names are of the starting forms.", "total_charge": 0, "method": {"search": "A learned potential (OrbMol-v2), with a correction for the solvent that we fitted to DFT, searched at random for the complexes, intermediates and saddles, with protons passing directly or by way of the other molecules. It kept only paths on which the named etchant breaks the named bond, though a water may bind the centre too, and which leave the cluster's other bonds whole. So an attack by another of the molecules, on another bond or on a capping group may be faster. Most of that search ran on a quicker network that we taught to copy the potential, which then refined the lowest. All structures are closed shells, so no path by way of radicals, or of the solid's own electrons and holes, was searched.", "structures_and_vibrations": "B3LYP-D4 in PySCF, in a C-PCM continuum of water with SMD's radii (but at least 2 Å for metals), then converged the lowest candidates, followed each saddle downhill to both its ends by relaxations in short steps, and gave the vibrations, by differences of its forces. Its basis is def2-SVP on H to F, and def2-TZVP on heavier atoms without the main groups' f functions, with diffuse functions on N, chalcogens and halogens. Every structure, vibration and energy here is from DFT or beyond. ", "energies": "Final energies are single points by PySCF, in the def2-TZVPD basis with density fitting, in SMD's continuum of water at 25 °C, with SMD18's radii for Br and I and at least 2 Å for each metal. Elements past Kr have def2's scalar-relativistic core potentials, and there is no other relativity, no spin–orbit coupling and no counterpoise correction. The second continuum is C-PCM, with 1.2 times the van der Waals radii (1.32 Å for H, and at least 2.4 Å for metals) and no surface tensions. The values in a vacuum are on the same structures. There most ions with two or more negative charges don't bind their last electrons, which only the basis holds in. CCSD(T) is a composite estimate of its basis limit in a vacuum, with ωB97M-V's solvation energy added: Hartree–Fock in quadruple zeta, MP2's correlation extrapolated from triple and quadruple zeta (both by PySCF), and Psi4's DLPNO-CCSD(T) less its local MP2 in triple zeta, with its normal cut-offs, but for a tight one on pairs and looser ones on triples. The bases are jun-cc-pV(n+d)Z for H, B to F and Al to Cl, cc-pwCVnZ for the d block, and aug-cc-pwCVnZ less its highest diffuse shell for the heavier p block, with core potentials from Cu on. The d block's outer cores and the heavier p block's d shells are correlated, and other cores are frozen. On 14 small reactions of ours, the local approximation was 0.014 eV (0.6% of their mean size) from canonical CCSD(T) on average, and at most 0.04 eV (3%), and bound every complex a little too weakly.", "charges_and_bond_orders": "Charges, Wiberg's bond orders (both in intrinsic atomic orbitals) and frontier levels are ωB97M-V's in SMD. Atoms are numbered by their lines in that point's own structure, and angles are in degrees.", "free_energies": "A free energy adds to each method's energy the zero-point and thermal terms of a rigid rotor and harmonic oscillator, with Grimme's free-rotor entropy for soft modes, at 1 mol/L. Each state is the lowest arrangement that was found for it, with no symmetry number or entropy of conformers, so values are for one bond. Changes of conformer and of hydrogen bonds, the moves of protons away from an intermediate's centre or within the reactants' and products' complexes, and a metal's uptake of water are all taken to be fast.", "barriers_and_rates": "The barrier is the largest rise in free energy along the path, from the separate reactants, their complex, or any intermediate that is reached before that rise's top. B3LYP-D4, with estimated thermal terms, judges which minima off the path are so reached. But where such a minimum seemed deep enough to raise the barrier, and its way in lay within about 30 kJ/mol of that top, ωB97M-V at 25 °C settles it for all methods. Every method's barrier is along the path that is lowest by ωB97M-V, which needn't be its own lowest. Rates are Eyring's, with no tunnelling or recrossing. The continuum is that of pure water at 25 °C at every temperature, which is a rough stand-in for a hot or concentrated bath, and its own entropy is counted in the energy. Bringing molecules together costs a gas's entropy here, so a barrier from the separate reactants probably grows too fast with temperature, by roughly 15 kJ/mol in 100 K, and these rates give no reliable activation energy."}, "known_errors": "These calculations missed their check against measurements, in every method. On 31 measured rates of molecules in water, ωB97M-V's barriers are 13 kJ/mol (17%) off on average, which is over a hundredfold in rate. It orders 49 of 53 clearly different pairs of molecules' rates rightly, but its differences are about as far off as the measured ones are large. Against 19 etch rates of Si, Ge and their compounds, each taken as one site's barrier, it's 27 kJ/mol (30%) off, and orders only 16 of 21 clear pairs rightly, so it doesn't predict selectivities. Its 22 activation energies are 30 kJ/mol (51%) too low on average. No molecule tested an oxidation, fluoride's attack on Si, or any bond of Si or Ge but Si–O, and nothing tested HfO₂, ZrO₂, a low-k film or any III–V compound but AlN. For Si–Si and Si–H bonds, ωB97M-V's barriers are 4 kJ/mol (5%) off on average against five etch rates of silicon, in baths with no oxidant. In our own tests, three new searches in place of the one, with an earlier and less thorough way of following them up, moved 102 barriers by 4 kJ/mol (6%) on average, 13 of them by over 10, and by at most 26. Converging and vibrating the structures again in a triple-zeta basis on every atom moved 21 smaller cases' barriers by 1.2 kJ/mol (1.4%) on average, and by at most 4. The forces leave out the grid's response. Adding it, on a finer grid, moved 34 structures' free energies by 0.3 kJ/mol on average (0.4% of a typical barrier), and by at most 3.", "separate_reactants": {"about": "The zero of every level is the cluster alone at 1 mol/L, and the etchant together with its waters at 13.8 mol/L, which is pure water's 55.3 shared among such clusters, each in the continuum.", "cluster": {"centre": "Si2", "centre's_charge": 1.72, "centre's_neighbours": [{"atoms": "Si2–Si5", "group": "Si(Si)(Si)(Si), which leaves", "length_ang": 2.315, "bond_order": 0.93, "charge": -0.29}, {"atoms": "Si2–F1", "group": "F", "length_ang": 1.605, "bond_order": 0.65, "charge": -0.57, "hydrogen_bonds_accepted": 0, "angle_from_the_leaving_atom": 114}, {"atoms": "Si2–F3", "group": "F", "length_ang": 1.605, "bond_order": 0.65, "charge": -0.57, "hydrogen_bonds_accepted": 0, "angle_from_the_leaving_atom": 114}, {"atoms": "Si2–F4", "group": "F", "length_ang": 1.605, "bond_order": 0.65, "charge": -0.57, "hydrogen_bonds_accepted": 0, "angle_from_the_leaving_atom": 114}], "highest_filled_eV": -10.088, "lowest_empty_eV": 0.757}, "etchant_with_its_waters": {"molecules": "4 H₂O", "highest_filled_eV": -11.552}}, "mechanism": "associative: the centre takes a new group, and the bond breaks afterwards", "lowest_path_found": [{"point": "the reactants' complex", "molecules": "Si₅H₉F₃ + 4 H₂O", "free_energy_at_25_C_kJ_per_mol": {"ωB97M-V": 19.9, "PBE0-D3(BJ)": 24.7, "r²SCAN-D4": 19.9, "LC-ωPBE-D3(BJ)": 22.7, "ωB97M-V in C-PCM": 24.5}, "energy_without_thermal_terms_by_ωB97M-V_kJ_per_mol": -28.3, "centre": "Si2", "centre's_charge": 1.7, "centre's_neighbours": [{"atoms": "Si2–Si5", "group": "Si(Si)(Si)(Si), which leaves", "length_ang": 2.318, "bond_order": 0.92, "charge": -0.27}, {"atoms": "Si2–F1", "group": "F", "length_ang": 1.605, "bond_order": 0.65, "charge": -0.57, "hydrogen_bonds_accepted": 0, "angle_from_the_leaving_atom": 119}, {"atoms": "Si2–F3", "group": "F", "length_ang": 1.606, "bond_order": 0.64, "charge": -0.57, "hydrogen_bonds_accepted": 0, "angle_from_the_leaving_atom": 117}, {"atoms": "Si2–F4", "group": "F", "length_ang": 1.621, "bond_order": 0.62, "charge": -0.58, "hydrogen_bonds_accepted": 0, "angle_from_the_leaving_atom": 108}]}, {"point": "saddle 1", "what": "Between the two ends of its descents, Si2–O10 forms and H24 moves from O10 to O11.", "unstable_mode_per_cm": "209i", "that_mode_mostly_changes": ["Si2–O10"], "free_energy_at_25_C_kJ_per_mol": {"ωB97M-V": 46.8, "PBE0-D3(BJ)": 51.8, "r²SCAN-D4": 45.8, "LC-ωPBE-D3(BJ)": 49.9, "ωB97M-V in C-PCM": 54.1}, "energy_without_thermal_terms_by_ωB97M-V_kJ_per_mol": 0.6, "centre": "Si2", "centre's_charge": 1.71, "centre's_neighbours": [{"atoms": "Si2–Si5", "group": "Si(Si)(Si)(Si), which leaves", "length_ang": 2.348, "bond_order": 0.88, "charge": -0.28}, {"atoms": "Si2–F1", "group": "F", "length_ang": 1.616, "bond_order": 0.63, "charge": -0.57, "hydrogen_bonds_accepted": 0, "angle_from_the_leaving_atom": 102}, {"atoms": "Si2–F3", "group": "F", "length_ang": 1.623, "bond_order": 0.61, "charge": -0.57, "hydrogen_bonds_accepted": 1, "angle_from_the_leaving_atom": 101}, {"atoms": "Si2–F4", "group": "F", "length_ang": 1.617, "bond_order": 0.63, "charge": -0.57, "hydrogen_bonds_accepted": 0, "angle_from_the_leaving_atom": 102}, {"atoms": "Si2–O10", "group": "OH₂", "length_ang": 2.258, "bond_order": 0.25, "charge": -0.73, "hydrogen_bonds_accepted": 0, "angle_from_the_leaving_atom": 178}], "other_imaginary_modes_counted_as_real_per_cm": ["27i"]}, {"point": "intermediate 1", "what": "an adduct", "molecules": "Si₅H₁₀OF₃⁻ + H₃O⁺ + 2 H₂O", "free_energy_at_25_C_kJ_per_mol": {"ωB97M-V": 8.4, "PBE0-D3(BJ)": 6.9, "r²SCAN-D4": 2.0, "LC-ωPBE-D3(BJ)": 4.6, "ωB97M-V in C-PCM": 24.1}, "energy_without_thermal_terms_by_ωB97M-V_kJ_per_mol": -48.2, "centre": "Si2", "centre's_charge": 1.7, "centre's_neighbours": [{"atoms": "Si2–Si5", "group": "Si(Si)(Si)(Si), which leaves", "length_ang": 2.348, "bond_order": 0.85, "charge": -0.29}, {"atoms": "Si2–F1", "group": "F", "length_ang": 1.645, "bond_order": 0.6, "charge": -0.6, "hydrogen_bonds_accepted": 0, "angle_from_the_leaving_atom": 122}, {"atoms": "Si2–F3", "group": "F", "length_ang": 1.72, "bond_order": 0.49, "charge": -0.65, "hydrogen_bonds_accepted": 0, "angle_from_the_leaving_atom": 91}, {"atoms": "Si2–F4", "group": "F", "length_ang": 1.741, "bond_order": 0.45, "charge": -0.62, "hydrogen_bonds_accepted": 1, "angle_from_the_leaving_atom": 90}, {"atoms": "Si2–O12", "group": "OH", "length_ang": 1.694, "bond_order": 0.66, "charge": -0.85, "hydrogen_bonds_accepted": 1, "angle_from_the_leaving_atom": 123}]}, {"point": "saddle 2", "what": "Between the two ends of its descents, Si2–Si5 breaks.", "unstable_mode_per_cm": "79i", "that_mode_mostly_changes": ["Si2–Si5"], "free_energy_at_25_C_kJ_per_mol": {"ωB97M-V": 69.1, "PBE0-D3(BJ)": 68.8, "r²SCAN-D4": 60.9, "LC-ωPBE-D3(BJ)": 84.7, "ωB97M-V in C-PCM": 90.4}, "energy_without_thermal_terms_by_ωB97M-V_kJ_per_mol": 14.9, "centre": "Si2", "centre's_charge": 2.02, "centre's_neighbours": [{"atoms": "Si2–Si5", "group": "Si(Si)(Si)(Si), which leaves", "length_ang": 3.131, "bond_order": 0.22, "charge": -0.53}, {"atoms": "Si2–F1", "group": "F", "length_ang": 1.601, "bond_order": 0.63, "charge": -0.57, "hydrogen_bonds_accepted": 0, "angle_from_the_leaving_atom": 81}, {"atoms": "Si2–F3", "group": "F", "length_ang": 1.6, "bond_order": 0.63, "charge": -0.57, "hydrogen_bonds_accepted": 0, "angle_from_the_leaving_atom": 74}, {"atoms": "Si2–F4", "group": "F", "length_ang": 1.619, "bond_order": 0.6, "charge": -0.6, "hydrogen_bonds_accepted": 0, "angle_from_the_leaving_atom": 171}, {"atoms": "Si2–O12", "group": "OH", "length_ang": 1.602, "bond_order": 0.83, "charge": -0.91, "hydrogen_bonds_accepted": 0, "angle_from_the_leaving_atom": 88}], "other_imaginary_modes_counted_as_real_per_cm": ["21i"]}, {"point": "intermediate 2", "what": "an intermediate with the bond broken and a new group on the centre", "molecules": "SiHOF₃ + Si₄H₉⁻ + H₃O⁺ + 2 H₂O", "free_energy_at_25_C_kJ_per_mol": {"ωB97M-V": 52.6, "PBE0-D3(BJ)": 45.5, "r²SCAN-D4": 37.0, "LC-ωPBE-D3(BJ)": 65.5, "ωB97M-V in C-PCM": 68.5}, "energy_without_thermal_terms_by_ωB97M-V_kJ_per_mol": 5.2, "centre": "Si2", "centre's_charge": 2.13, "centre's_neighbours": [{"atoms": "Si2–Si5", "group": "Si(Si)(Si)(Si), which leaves", "length_ang": 3.984, "bond_order": 0, "charge": -0.56}, {"atoms": "Si2–F1", "group": "F", "length_ang": 1.585, "bond_order": 0.66, "charge": -0.56, "hydrogen_bonds_accepted": 0, "angle_from_the_leaving_atom": 82}, {"atoms": "Si2–F3", "group": "F", "length_ang": 1.584, "bond_order": 0.67, "charge": -0.56, "hydrogen_bonds_accepted": 0, "angle_from_the_leaving_atom": 160}, {"atoms": "Si2–F4", "group": "F", "length_ang": 1.592, "bond_order": 0.65, "charge": -0.56, "hydrogen_bonds_accepted": 1, "angle_from_the_leaving_atom": 86}, {"atoms": "Si2–O12", "group": "OH", "length_ang": 1.594, "bond_order": 0.83, "charge": -0.89, "hydrogen_bonds_accepted": 1, "angle_from_the_leaving_atom": 51}]}, {"point": "saddle 3", "what": "Between the two ends of its descents, H24 moves from O10 to O12, H25 moves from O9 to O10 and H29 moves from O12 to Si5.", "unstable_mode_per_cm": "244i", "that_mode_mostly_changes": ["Si5–H29", "O12–H29"], "free_energy_at_25_C_kJ_per_mol": {"ωB97M-V": 56.9, "PBE0-D3(BJ)": 49.4, "r²SCAN-D4": 36.2, "LC-ωPBE-D3(BJ)": 69.2, "ωB97M-V in C-PCM": 75.2}, "energy_without_thermal_terms_by_ωB97M-V_kJ_per_mol": 20.9, "centre": "Si2", "centre's_charge": 2.1, "centre's_neighbours": [{"atoms": "Si2–Si5", "group": "Si(Si)(Si)(Si), which leaves", "length_ang": 3.931, "bond_order": 0, "charge": -0.44}, {"atoms": "Si2–F1", "group": "F", "length_ang": 1.591, "bond_order": 0.65, "charge": -0.57, "hydrogen_bonds_accepted": 0, "angle_from_the_leaving_atom": 101}, {"atoms": "Si2–F3", "group": "F", "length_ang": 1.592, "bond_order": 0.65, "charge": -0.57, "hydrogen_bonds_accepted": 0, "angle_from_the_leaving_atom": 76}, {"atoms": "Si2–F4", "group": "F", "length_ang": 1.596, "bond_order": 0.65, "charge": -0.56, "hydrogen_bonds_accepted": 0, "angle_from_the_leaving_atom": 151}, {"atoms": "Si2–O12", "group": "OH", "length_ang": 1.583, "bond_order": 0.88, "charge": -0.94, "hydrogen_bonds_accepted": 1, "angle_from_the_leaving_atom": 47}], "other_changing_bonds": [{"atoms": "Si5–H29", "length_ang": 1.936, "bond_order": 0.39}, {"atoms": "O9–H25", "length_ang": 1.062, "bond_order": 0.59}, {"atoms": "O10–H25", "length_ang": 1.433, "bond_order": 0.24}, {"atoms": "O12–H24", "length_ang": 1.791, "bond_order": 0.08}, {"atoms": "O12–H29", "length_ang": 1.141, "bond_order": 0.49}]}, {"point": "the products' complex", "molecules": "SiH₃O₂F₃ + Si₄H₁₀ + 2 H₂O", "free_energy_at_25_C_kJ_per_mol": {"ωB97M-V": -82.8, "PBE0-D3(BJ)": -63.8, "r²SCAN-D4": -81.8, "LC-ωPBE-D3(BJ)": -77.4, "ωB97M-V in C-PCM": -68.9}, "energy_without_thermal_terms_by_ωB97M-V_kJ_per_mol": -129.6, "centre": "Si2", "centre's_charge": 2.03, "centre's_neighbours": [{"atoms": "Si2–Si5", "group": "SiH(Si)(Si)(Si), which leaves", "length_ang": 4.416, "bond_order": 0, "charge": -0.0}, {"atoms": "Si2–F1", "group": "F", "length_ang": 1.635, "bond_order": 0.6, "charge": -0.6, "hydrogen_bonds_accepted": 0}, {"atoms": "Si2–F3", "group": "F", "length_ang": 1.675, "bond_order": 0.52, "charge": -0.64, "hydrogen_bonds_accepted": 0}, {"atoms": "Si2–F4", "group": "F", "length_ang": 1.688, "bond_order": 0.52, "charge": -0.65, "hydrogen_bonds_accepted": 0}, {"atoms": "Si2–O9", "group": "OH₂", "length_ang": 1.729, "bond_order": 0.55, "charge": -0.72, "hydrogen_bonds_accepted": 0}, {"atoms": "Si2–O10", "group": "OH", "length_ang": 1.655, "bond_order": 0.73, "charge": -0.91, "hydrogen_bonds_accepted": 0}]}], "barrier": {"at_25_C_kJ_per_mol": {"ωB97M-V": 69.1, "PBE0-D3(BJ)": 68.8, "r²SCAN-D4": 60.9, "LC-ωPBE-D3(BJ)": 84.7, "ωB97M-V in C-PCM": 90.4}, "range_over_the_methods_kJ_per_mol": 29.5, "that_range_as_percent_of_ωB97M-V's_barrier": 43, "by_ωB97M-V_it_runs": "from the separate reactants to saddle 2", "its_parts_by_ωB97M-V_kJ_per_mol": {"energy_in_a_vacuum": 116.7, "the_continuum": -101.8, "zero_point_energy": 5.3, "thermal_enthalpy": -3.1, "minus_T_times_entropy": 52.0}, "the_same_rise_by_the_structures'_B3LYP-D4_kJ_per_mol": 92.7}, "rates": [{"celsius": 25, "barrier_by_ωB97M-V_kJ_per_mol": 69.1, "log10_of_the_rate_per_second_in_pure_water": {"ωB97M-V": 0.7, "PBE0-D3(BJ)": 0.7, "r²SCAN-D4": 2.1, "LC-ωPBE-D3(BJ)": -2.1, "ωB97M-V in C-PCM": -3.0}}, {"celsius": 80, "barrier_by_ωB97M-V_kJ_per_mol": 78.9, "log10_of_the_rate_per_second_in_pure_water": {"ωB97M-V": 1.2, "PBE0-D3(BJ)": 1.2, "r²SCAN-D4": 2.4, "LC-ωPBE-D3(BJ)": -1.1, "ωB97M-V in C-PCM": -2.0}}, {"celsius": 160, "barrier_by_ωB97M-V_kJ_per_mol": 93.3, "log10_of_the_rate_per_second_in_pure_water": {"ωB97M-V": 1.7, "PBE0-D3(BJ)": 1.7, "r²SCAN-D4": 2.7, "LC-ωPBE-D3(BJ)": -0.2, "ωB97M-V in C-PCM": -0.9}}], "other_minima": [{"point": "intermediate 3", "what": "an adduct", "molecules": "Si₅H₁₁OF₃ + 3 H₂O", "free_energy_at_25_C_kJ_per_mol": {"ωB97M-V": 12.1, "PBE0-D3(BJ)": 11.6, "r²SCAN-D4": 5.5, "LC-ωPBE-D3(BJ)": 8.7, "ωB97M-V in C-PCM": 21.4}, "energy_without_thermal_terms_by_ωB97M-V_kJ_per_mol": -40.5, "centre": "Si2", "centre's_charge": 1.71, "centre's_neighbours": [{"atoms": "Si2–Si5", "group": "Si(Si)(Si)(Si), which leaves", "length_ang": 2.34, "bond_order": 0.86, "charge": -0.28}, {"atoms": "Si2–F1", "group": "F", "length_ang": 1.704, "bond_order": 0.5, "charge": -0.65, "hydrogen_bonds_accepted": 0, "angle_from_the_leaving_atom": 93}, {"atoms": "Si2–F3", "group": "F", "length_ang": 1.706, "bond_order": 0.5, "charge": -0.65, "hydrogen_bonds_accepted": 0, "angle_from_the_leaving_atom": 92}, {"atoms": "Si2–F4", "group": "F", "length_ang": 1.641, "bond_order": 0.61, "charge": -0.59, "hydrogen_bonds_accepted": 0, "angle_from_the_leaving_atom": 125}, {"atoms": "Si2–O9", "group": "OH₂", "length_ang": 1.743, "bond_order": 0.56, "charge": -0.72, "hydrogen_bonds_accepted": 0, "angle_from_the_leaving_atom": 120}]}], "net_reaction": {"about": "That bond's reaction with the neutral reagent, between separate molecules in the continuum with no explicit water, each at 1 mol/L but for water, which is pure. Against eight measured equilibria, ωB97M-V's net reactions are 28 kJ/mol (109%) too favourable for the four in which HF replaces a borate's OH, and 6 (47%) off on average for the rest.", "smiles": "F[Si](F)(F)[Si]([SiH3])([SiH3])[SiH3] + O >> O[Si](F)(F)F + [SiH3][SiH]([SiH3])[SiH3]", "free_energy_at_25_C_kJ_per_mol": {"ωB97M-V": -106.1, "PBE0-D3(BJ)": -89.1, "r²SCAN-D4": -104.4, "LC-ωPBE-D3(BJ)": -92.0, "CCSD(T)": -107.5, "ωB97M-V in C-PCM": -111.1}, "energy_without_thermal_terms_by_ωB97M-V_kJ_per_mol": -83.7}, "other_saddles_or_held_points": {"about": "These are the structures' own B3LYP-D4 energies, with no thermal terms, above the reactants' complex. None is on the paths above.", "list": [{"between": ["the reactants' complex", "intermediate 3"], "is_a_saddle": true, "energy_kJ_per_mol": 5.1, "changing_bonds_ang": ["Si–O 2.19"]}, {"between": ["intermediate 3", "intermediate 2"], "is_a_saddle": true, "energy_kJ_per_mol": 73.6, "changing_bonds_ang": ["Si–Si 3.31"]}, {"between": ["the products' complex", "intermediate 3"], "is_a_saddle": true, "energy_kJ_per_mol": 73.9, "changing_bonds_ang": ["Si–Si 3.30", "Si–H 3.18", "O–H 1.03", "O–H 1.51"]}, {"between": ["the products' complex", "intermediate 1"], "is_a_saddle": true, "energy_kJ_per_mol": 77.1, "changing_bonds_ang": ["Si–Si 3.16", "Si–H 2.69", "O–H 1.07", "O–H 1.43"]}]}, "starts_in_the_search": 7808, "series": ["SiF₃ bound to a larger piece of Si or SiGe, in which what changes is the group that leaves", "SiF₃–Si(SiH₃)₃ with each etchant"], "structures_ang": {"the separate cluster": ["F 0.312 1.531 -2.789", "Si 0.456 0.065 -2.152", "F 1.950 -0.392 -2.521", "F -0.487 -0.865 -3.059", "Si -0.025 -0.011 0.111", "Si -2.262 0.673 0.336", "Si 1.475 1.482 1.132", "Si 0.302 -2.230 0.813", "H -2.435 2.026 -0.248", "H -3.152 -0.288 -0.362", "H -2.603 0.707 1.780", "H 2.870 1.041 0.877", "H 1.276 2.846 0.581", "H 1.217 1.493 2.594", "H 1.708 -2.636 0.563", "H 0.015 -2.308 2.268", "H -0.617 -3.132 0.076"], "the reactants' complex": ["F -1.641 0.887 -0.740", "Si -0.779 -0.286 -1.416", "F -1.512 -1.675 -1.080", "F -1.153 -0.096 -2.982", "Si 1.530 -0.242 -1.220", "Si 2.340 0.168 -3.388", "Si 2.175 1.464 0.258", "Si 2.207 -2.368 -0.493", "O -0.993 1.841 2.505", "O -3.689 1.334 2.323", "O -0.491 -0.544 1.307", "O -3.113 -1.291 1.746", "H 1.890 -0.900 -4.317", "H 3.826 0.191 -3.363", "H 1.847 1.479 -3.884", "H 1.184 2.569 0.225", "H 2.286 0.944 1.643", "H 3.498 1.990 -0.169", "H 1.658 -3.412 -1.396", "H 3.690 -2.438 -0.513", "H 1.726 -2.616 0.891", "H -0.745 2.585 1.936", "H -0.575 0.330 1.770", "H -4.119 1.756 1.564", "H -3.590 0.383 2.068", "H -2.157 -1.136 1.552", "H 0.159 -1.052 1.815", "H -1.979 1.776 2.434", "H -3.482 -1.641 0.921"], "saddle 1": ["F 1.608 -1.355 -1.996", "Si 0.599 -0.402 -1.167", "F 1.224 0.964 -0.555", "F -0.899 -0.310 -1.770", "Si 0.239 -1.636 0.798", "Si 1.927 -1.132 2.345", "Si -1.862 -1.076 1.675", "Si 0.286 -3.924 0.290", "O 0.020 2.668 1.506", "O 0.996 0.849 -3.005", "O -0.591 2.984 -2.828", "O -1.915 2.677 -0.464", "H 3.266 -1.396 1.753", "H 1.860 0.299 2.738", "H 1.782 -1.965 3.568", "H -2.934 -1.488 0.730", "H -1.969 0.389 1.897", "H -2.087 -1.768 2.972", "H -0.063 -4.734 1.487", "H 1.643 -4.325 -0.169", "H -0.687 -4.237 -0.790", "H 0.694 2.119 1.072", "H 0.444 3.532 1.620", "H 0.426 1.672 -2.988", "H 0.771 0.393 -3.831", "H -1.072 2.896 -1.964", "H -0.116 3.827 -2.771", "H -2.334 1.804 -0.424", "H -1.253 2.675 0.269"], "intermediate 1": ["F 1.342 -2.408 -2.273", "Si 0.400 -1.492 -1.285", "F -0.880 -1.563 -2.432", "F 1.694 -1.478 -0.120", "Si 0.430 0.854 -1.373", "Si -0.463 1.654 -3.384", "Si 2.582 1.714 -1.032", "Si -0.924 1.659 0.365", "O 1.688 -0.686 2.466", "O -2.586 -0.715 3.083", "O -0.485 -2.040 2.380", "O -0.524 -2.368 -0.168", "H 0.210 1.030 -4.556", "H -0.292 3.129 -3.496", "H -1.918 1.358 -3.477", "H 3.558 1.098 -1.970", "H 2.613 3.187 -1.247", "H 3.044 1.446 0.356", "H -0.272 1.456 1.686", "H -2.233 0.951 0.390", "H -1.194 3.114 0.207", "H 1.850 -0.830 1.508", "H 1.534 0.268 2.556", "H -2.998 -0.272 2.322", "H -3.278 -1.295 3.441", "H -0.526 -2.199 1.369", "H -1.315 -1.511 2.651", "H 0.349 -1.457 2.526", "H -1.409 -2.604 -0.490"], "saddle 2": ["F 1.775 2.100 1.587", "Si 1.931 0.588 2.091", "F 0.837 0.205 3.194", "F 3.212 0.786 3.061", "Si -0.801 0.343 0.579", "Si -2.331 1.595 1.845", "Si -1.894 0.516 -1.497", "Si -1.590 -1.801 1.110", "O 1.513 -2.085 -0.914", "O 1.652 1.714 -1.510", "O 1.721 -0.401 -2.833", "O 2.505 -0.536 1.104", "H -3.777 1.265 1.647", "H -2.092 1.458 3.314", "H -2.220 3.059 1.560", "H -1.784 1.888 -2.082", "H -3.358 0.205 -1.490", "H -1.301 -0.397 -2.523", "H -0.992 -2.838 0.204", "H -1.215 -2.234 2.489", "H -3.066 -2.020 1.005", "H 0.630 -2.475 -0.774", "H 2.124 -2.838 -0.978", "H 1.233 2.465 -1.963", "H 1.054 1.495 -0.759", "H 0.949 -0.453 -3.427", "H 1.607 -1.126 -2.116", "H 1.682 0.529 -2.326", "H 1.996 -1.005 0.402"], "intermediate 2": ["F 2.212 1.351 -2.290", "Si 1.857 2.096 -0.937", "F 2.476 3.550 -1.023", "F 2.657 1.325 0.203", "Si -0.840 -0.826 -0.681", "Si -1.111 -0.936 -3.006", "Si -2.547 -2.277 0.006", "Si 1.012 -2.245 -0.437", "O -0.551 3.229 1.875", "O -0.580 0.716 2.264", "O 1.820 0.037 2.791", "O 0.293 2.208 -0.650", "H -2.347 -0.228 -3.458", "H 0.022 -0.279 -3.724", "H -1.206 -2.316 -3.573", "H -2.578 -3.604 -0.683", "H -3.901 -1.681 -0.205", "H -2.457 -2.580 1.466", "H 2.255 -1.623 -0.986", "H 1.305 -2.519 1.004", "H 0.914 -3.588 -1.088", "H -0.365 3.207 0.915", "H -1.412 3.668 1.966", "H -0.601 1.749 2.167", "H 0.390 0.437 2.500", "H -0.748 0.355 1.340", "H 1.900 -0.931 2.745", "H 2.357 0.367 2.051", "H -0.228 1.337 -0.552"], "saddle 3": ["F 2.355 2.679 -1.090", "Si 2.149 1.390 -0.179", "F 1.090 1.825 0.928", "F 3.528 1.183 0.598", "Si -1.284 0.039 -1.537", "Si -2.259 -0.815 0.417", "Si -2.540 -1.031 -3.202", "Si -2.210 2.195 -1.558", "O 1.088 -1.212 2.648", "O 1.683 -2.257 0.461", "O 3.045 0.213 3.431", "O 1.731 0.092 -0.984", "H -3.721 -0.569 0.607", "H -2.076 -2.294 0.533", "H -1.598 -0.238 1.632", "H -2.216 -0.508 -4.564", "H -2.262 -2.498 -3.249", "H -4.022 -0.900 -3.057", "H -1.847 2.946 -2.798", "H -3.701 2.260 -1.470", "H -1.699 3.018 -0.420", "H 0.298 -0.659 2.500", "H 1.862 -0.598 2.961", "H 1.786 -1.499 -0.162", "H 1.351 -1.665 1.724", "H 3.513 0.598 2.671", "H 2.768 0.973 3.969", "H 2.549 -2.693 0.495", "H 0.639 0.025 -1.308"], "the products' complex": ["F 2.302 3.253 2.185", "Si 1.245 2.106 1.697", "F 0.656 3.125 0.505", "F 1.931 1.000 2.772", "Si -1.493 -0.491 -0.597", "Si -1.275 -1.402 1.552", "Si -0.155 -1.688 -2.107", "Si -3.733 -0.674 -1.275", "O 1.754 1.047 0.428", "O -0.250 2.011 2.399", "O 2.889 -1.202 0.779", "O 1.574 1.489 -2.070", "H -2.137 -0.688 2.530", "H -1.703 -2.826 1.509", "H 0.130 -1.354 2.032", "H -0.675 -3.078 -2.212", "H 1.261 -1.757 -1.664", "H -0.199 -1.072 -3.459", "H -3.921 -0.124 -2.644", "H -4.141 -2.103 -1.285", "H -4.632 0.063 -0.347", "H -0.289 1.454 3.190", "H 1.653 1.264 -0.573", "H 2.866 -1.696 -0.057", "H 2.213 0.138 0.590", "H 2.358 -1.735 1.395", "H -1.107 0.945 -0.597", "H 0.692 1.806 -2.326", "H 2.184 2.189 -2.352"], "intermediate 3": ["F -2.415 -0.371 0.797", "Si -0.912 -0.708 1.525", "F 0.580 -0.876 2.336", "F -1.678 -1.448 2.773", "Si -0.098 -1.802 -0.376", "Si 1.217 -0.200 -1.477", "Si 1.280 -3.609 0.190", "Si -1.824 -2.466 -1.810", "O -0.711 1.014 1.702", "O 0.733 3.725 -0.357", "O -1.787 2.764 0.224", "O 1.521 2.198 1.802", "H 0.398 0.990 -1.832", "H 1.807 -0.744 -2.729", "H 2.328 0.251 -0.597", "H 0.566 -4.561 1.082", "H 2.503 -3.140 0.895", "H 1.705 -4.352 -1.027", "H -2.543 -1.281 -2.350", "H -2.810 -3.321 -1.095", "H -1.295 -3.245 -2.962", "H -1.250 1.671 1.106", "H 0.236 1.424 1.824", "H 1.079 3.414 -1.210", "H 0.896 4.682 -0.349", "H -2.210 2.401 -0.569", "H -0.952 3.188 -0.092", "H 1.379 2.786 1.021", "H 2.257 1.615 1.555"]}, "run_times": ["search by a learned potential (OrbMol-v2) plus a model of solvation (29 atoms): 774 s on 32 vCPUs (Intel Xeon).", "convergence of saddles, with the descents to their ends, by B3LYP-D4 in C-PCM water, in PySCF, 7 runs (29 atoms): 588 to 2,544 s each on 16 vCPUs (AMD EPYC, Intel Xeon).", "relaxation of the lowest candidates by B3LYP-D4 in C-PCM water, in PySCF, 5 runs (29 atoms): 536 to 674 s each on 16 vCPUs (AMD EPYC, Intel Xeon).", "vibrations by B3LYP-D4 in C-PCM water, in PySCF, 8 runs (29 atoms): 566 to 820 s each on 32 vCPUs (AMD EPYC).", "def2-TZVPD single points in PySCF, in four functionals in SMD water, and in ωB97M-V also in C-PCM and a vacuum, 12 runs (29 atoms): 631 to 888 s each on 8 vCPUs (AMD EPYC, Intel Xeon).", "search by a learned potential (OrbMol-v2) plus a model of solvation, 3 runs (12 to 17 atoms): 27 to 287 s each on 16 vCPUs (AMD EPYC).", "relaxation of the lowest candidates by B3LYP-D4 in C-PCM water, in PySCF (17 atoms): 242 s on 8 vCPUs (AMD EPYC).", "vibrations by B3LYP-D4 in C-PCM water, in PySCF, 2 runs (14 to 17 atoms): 98 to 302 s each on 16 vCPUs (AMD EPYC).", "relaxation of the lowest candidates by B3LYP-D4 in C-PCM water, in PySCF, 4 runs (3 to 14 atoms): 16 to 133 s each on 4 vCPUs (AMD EPYC).", "vibrations by B3LYP-D4 in C-PCM water, in PySCF, 3 runs (3 to 12 atoms): 7 to 235 s each on 4 vCPUs (AMD EPYC, Intel Xeon).", "search by a learned potential (OrbMol-v2) plus a model of solvation, 2 runs (3 to 6 atoms): 10 to 93 s each on 4 vCPUs (AMD EPYC).", "def2-TZVPD single points in PySCF, in four functionals in SMD water, and in ωB97M-V also in C-PCM and a vacuum, 5 runs (3 to 17 atoms): 18 to 233 s each on 4 vCPUs (AMD EPYC)."]}